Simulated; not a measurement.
{"formula": "CaBiCr2O6", "space_group": "Pmn2_1", "property": "magnetic moments under pressure", "method": {"name": "r²SCAN+U (U = 1 eV on Cr), from cells of slightly less and more volume with the shape and atoms relaxed, at 0 K", "program": "dft", "known_error": "In our tests of r²SCAN on three strongly magnetic metals, the net moment's fall with pressure was within 12% of the measured one in two of them, but three times too small in YFe₂, and in 29 crystals whose d ln m/d ln V was 1 or more, another meta-GGA found no magnetic order in half, and typically differed by a factor of two in the rest."}, "notes": ["The values leave out spin–orbit coupling.", "The remaining notes are on the crystal's structure and ground state.", "r²SCAN+U can choose the wrong magnetic order, or give one to a crystal that really has none.", "With a U, an order of the d orbitals can distort a crystal far more than it really does."], "caution": "The crystal's structure or ground state is in some doubt; see the notes after the results.", "values": {"log_moment_slope_with_log_volume": 0.66, "hydrostatic_bulk_modulus_GPa": 189}, "structure": {"cell": {"a": 7.582, "b": 5.487, "c": 5.329}, "sites": [["Ca", "2a", 0, 0.1985, 0], ["Bi", "2a", 0, 0.6989, 0.4728], ["Cr", "4b", 0.2489, 0.2499, 0.4873], ["O", "2a", 0, 0.2793, 0.5744], ["O", "2a", 0, 0.778, 0.8945], ["O", "4b", 0.2021, 0.4594, 0.1948], ["O", "4b", 0.2036, 0.9539, 0.2849]], "relaxed_in": "r²SCAN+U (U = 1 eV on Cr)", "starting_structure": "a calculated one from the Alexandria database"}, "ground_state": {"method": "r²SCAN+U", "program": "dft", "energy_above_hull_meV_per_atom": 36, "magnetic_order": "ferromagnetic"}, "notes_on_the_results": {"notes": ["With 2% less and more volume (steps of 0.02 in ln V), and the shape and atoms relaxed, in the same magnetic order, the pressure changes by +3.97 and −3.59 GPa, which is a bulk modulus of 189 GPa. Each 1% of volume changes a by 0.34%, b by 0.34% and c by 0.32%.", "The integral of the spin density's size, which is 0.60 μB per atom, changes by −1.26% when squeezed and by +1.39% when stretched, so d ln m/d ln V is 0.66. The net moment doesn't change.", "The remaining notes are on the crystal's structure and ground state.", "The crystal's relaxation began in space group Cm with 10 atoms in the primitive cell, and didn't keep that symmetry.", "The ground state's Fermi level lies about 0.8 eV below a gap of about 1.4 eV, with 2 holes between them for every 20 atoms.", "The crystal comes out as a metal with its U, which suits insulators: a U favours moments, and an order of charges or orbitals that would open a gap can be missed."]}, "run_times": {"this_property": ["r²SCAN+U relaxation in a fixed cell, 8 runs (40 atoms, 210 k-points, spin-polarised): from 3.3 min (1 step) to 13 min (5 steps) on 16 vCPUs, summing to 59 min."]}}